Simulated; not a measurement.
{"formula": "Sr6CaMg2", "space_group": "C2/m", "property": "plasma frequency and Fermi velocity", "method": {"name": "r²SCAN", "program": "The DFT code and BoltzTraP2 26.3.1", "known_error": "In our tests on 28 metals, its plasma frequencies missed the measured ones by 13% in the median and were mostly too high, most of all in the magnets Fe and FeSn, at 1.7 and 2.6 times the measured."}, "notes": ["BoltzTraP2 interpolated the bands from 1130 irreducible k-points. The sums over the Fermi surface are at 300 K, without spin–orbit coupling. The plasma frequency is Drude's, unscreened. All electrons are taken to have one mean free path λ, which isn't calculated. Correlations that make electrons heavier are left out.", "These are the figures of the magnetic order that is given, and can change much with that order."], "values": {"plasma_frequency_eV": 1.95, "rms_fermi_velocity_1e5_m_per_s": 2.63, "resistivity_times_mean_free_path_1e-16_ohm_m2": 37.3, "lowest_plasma_frequency_eV": 1.63, "highest_plasma_frequency_eV": 2.23, "resistivity_times_mean_free_path_along_best_axis_1e-16_ohm_m2": 29.8, "resistivity_times_mean_free_path_along_worst_axis_1e-16_ohm_m2": 48.3}, "structure": {"cell": {"a": 15.408, "b": 4.203, "c": 13.484, "beta": 106.1}, "sites": [["Sr", "4i", 0.0329, 0, 0.3309], ["Sr", "4i", 0.3083, 0, 0.3977], ["Sr", "4i", 0.3302, 0, 0.1148], ["Ca", "2a", 0, 0, 0], ["Mg", "4i", 0.3468, 0, 0.8212]], "relaxed_in": "r²SCAN", "starting_structure": "a calculated one from the Alexandria database"}, "ground_state": {"method": "r²SCAN", "program": "dft", "energy_above_hull_meV_per_atom": null, "magnetic_order": "antiferromagnetic"}, "notes_on_the_results": {"notes": ["The plasma frequency is 2.23 eV at 7° from [101], 1.94 along b and 1.63 at 15° from [10−1], with a root mean square of 1.95. On their own k-mesh, these sums have 0.98 states per eV and atom at the Fermi level.", "The resistivity times λ is 29.8 × 10⁻¹⁶ Ω m² at 7° from [101], 38.1 along b and 48.3 at 15° from [10−1], with a harmonic mean of 37.3.", "The remaining notes are on the crystal's structure and ground state.", "The spin density's absolute value adds up to 3.14 μB per formula unit, and the moments within atomic spheres, without their signs, to 0.13. Before it's relaxed, this state lies 9.7 meV per atom below the one without spin. Another pattern of the spins is too close in energy to rank, so the pattern is in doubt, and with it the bands near the Fermi level. DFT often gives a metal weak moments that the real one lacks, so this one's may not be real.", "The energy above the hull has no value, since the competing phases weren't searched for spins that no one atom holds, which could lower them too."]}, "run_times": {"this_property": ["r²SCAN single point with band energies, 2 runs (9 atoms, 240 k-points, spin-polarised): 9.9 min (bands at 59 k-points) and 17 min (bands at 148 k-points) on 4 vCPUs (Intel Xeon).", "r²SCAN single point with band energies, 5 runs (9 atoms, 240 k-points, spin-polarised): from 3.7 min (bands at 427 k-points) to 6.4 min (bands at 320 k-points) on 16 vCPUs (Intel Xeon), summing to 25 min.", "BoltzTraP2, band interpolation and Boltzmann transport, 4 runs (9 atoms, 14 bands): from 4 s (59 irreducible k-points) to 11 s (1,130 irreducible k-points) on 4 vCPUs, summing to 27 s.", "Together these used 8.5 vCPU-hours."]}}